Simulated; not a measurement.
{"material": "amorphous Si₀.₇Y₀.₃O₁.₈₅ on InAlAs₂", "family": "amorphous insulators on silicon, germanium and other cubic channels", "design": {"channel": "InAlAs2", "host": "Si", "guest": "Y", "share": 0.3, "nitrogen": 0}, "what": "band alignment of amorphous Si₀.₇Y₀.₃O₁.₈₅ and InAlAs₂(001), as the mean of 10 stacks", "method": "A stack is periodic, with two abrupt interfaces on InAlAs₂(001), and has no native oxide, interlayer, hydrogen or fixed charge. Both of the channel's faces end in Al and In. The insulator has just enough extra anions to take the electrons of the faces' cut bonds. The channel is an unstrained, ordered cell of eight atoms, and not a random alloy. The insulator was melted and quenched between the faces by the learned potential PET-MAD, with every mass set to 25 u, under restraints that keep the channel whole, its back bonds free of anions, the anions apart and the film unpolarised. Then r²SCAN relaxed it for up to about eight steps at one k-point, with the channel's inner planes held, and lined up the two sides by the potentials at their atoms. The insulator's edges are medians over 6 cells of the glass alone, which PET-MAD quenched and r²SCAN relaxed. They are from PBE0 with 1/ε∞ of exact exchange, in one snapshot of PET-MAD's zero-point and 300 K vibrations. The channel's edges are HSE06's at r²SCAN's lattice, with the valence edge raised as spin–orbit coupling raises r²SCAN's. The code is our DFT code, but for the channel's lattice and spin–orbit shift and the glass's ε∞, which are VASP's. The optical permittivity is from r²SCAN in VASP.", "check_against_measurements": {"summary": "This method failed its check, against internal photoemission from one group on 12 channels and photoemission from seven groups on silicon. Between channels, a change in the insulator's conduction edge over the channel's valence edge was 0.68 eV off (root mean square), where 0.5 was allowed and predicting no change gives 0.70. A change of insulator was 0.69 eV off for electrons, against 0.64, and 0.87 for holes, against 0.92. Without silica, both were about twice as far off as predicting no change. Against internal photoemission, the conduction edges of insulators other than silica lay 0.5 eV too low on silicon, on average, and 0.5 eV too high on germanium. Barriers for holes were 0.7 eV too high on average, and Al₂O₃'s and HfO₂'s on silicon 0.9 to 2.3 eV too high. Nine of the alloy channels weren't compared, SiGe among them. The channel's gap, which the barrier for electrons subtracts, is unchecked, as are the density, the permittivity and the bonds.", "properties": {}}, "caveats": ["The potential feels no long-range field, and it sets where the ions near the interface end up, and so the interface's dipole. Melting eight pairs again in r²SCAN moved their mean barriers by up to 0.7 eV, and the standard errors leave that out.", "A stack has a gap if r²SCAN gives it over 0.3 eV at its one k-point. The others are averaged in, and the mean is unsound if they are the majority.", "By our own rule, a cell is partly crystallised if its cations' strongest Bragg peak is over half a perfect crystal's. Glassy ones have 0.15 to 0.4 of it, and some lie between.", "The hybrid's gaps of these glasses can miss those of real films by about 2 eV either way. Silica's is 9.9 eV against a measured 8.9 (Afanas'ev and Stesmans, 2000)."], "percent_of_stacks_with_a_gap": 100.0, "channel_gap_ev": 1.361, "values": {"electron_barrier_ev": 2.525, "hole_barrier_ev": 3.926, "insulator_gap_ev": 7.811, "density_g_cm3": 3.134, "optical_permittivity": 2.604}, "standard_errors_of_sampling": {"electron_barrier_ev": 0.159, "hole_barrier_ev": 0.144, "insulator_gap_ev": 0.133, "density_g_cm3": 0.021, "optical_permittivity": 0.009}, "standard_deviation_between_stacks_ev": 0.417, "with_the_glass_edges_from": {"r2scan": {"electron_barrier_ev": 1.608, "hole_barrier_ev": 2.079}, "hse06": {"electron_barrier_ev": 1.881, "hole_barrier_ev": 2.904}, "dielectric_dependent_pbe0_at_rest": {"electron_barrier_ev": 2.662, "hole_barrier_ev": 4.188}}, "partly_crystallised_but_counted_with_the_rest": {"stacks": "0 of 10", "cells_of_the_glass": "0 of 6"}, "definitions": "The barrier for holes is the channel's valence edge less the insulator's, and that for electrons is the insulator's conduction edge less the channel's. By our own rule, the glass's valence edge passes over one filled level for every 20 anions, which in oxides usually puts it 0.2 to 0.7 eV under the highest, and with nitrogen can put it further. Its conduction edge passes over up to as many empty levels that are spread over fewer than ten atoms.", "run_times": ["r²SCAN and HSE06 on the channel's crystal in our DFT code (8 atoms): 322 s on 16 vCPUs (Intel Xeon).", "melt, quench and vibrations of the glass with PET-MAD, 6 runs (114 atoms): 1,018 to 1,078 s each on 4 vCPUs (Intel Xeon).", "r²SCAN relaxation of the glass in our DFT code, 6 runs (114 atoms): 362 to 572 s each on 16 vCPUs (AMD EPYC, Intel Xeon).", "levels of the glass in our DFT code, once with HSE06 and twice with dielectric-dependent PBE0, 6 runs (114 atoms): 192 to 746 s each on 16 vCPUs (AMD EPYC, Intel Xeon).", "melt and quench of the insulator on the channel with PET-MAD, 10 runs (251 atoms): 737 to 5,309 s each on 16 vCPUs (AMD EPYC, Intel Xeon).", "r²SCAN relaxation of the stack in our DFT code, 10 runs (251 atoms): 177 to 470 s each on 16 vCPUs (AMD EPYC, Intel Xeon)."]}